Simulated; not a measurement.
{"material": "amorphous Al₀.₆Ga₀.₄O₁.₅ on monolayer MoS₂", "family": "amorphous insulators on monolayer channels", "design": {"channel": "MoS2", "host": "Al", "guest": "Ga", "share": 0.4, "nitrogen": 0}, "what": "band alignment of amorphous Al₀.₆Ga₀.₄O₁.₅ and monolayer MoS₂, as the mean of 16 stacks", "method": "A stack is periodic, with one perfect trigonal prismatic sheet of 12 formula units between the two faces of a film of the insulator. The film was melted and quenched alone by the learned potential PET-MAD, with every mass set to 25 u, and four hydrogens on each face, which extra anions balance (two H₂O in an oxide). Restraints kept it within 21 Å, the anions apart, and each hydrogen on an anion near its face. That potential, with D3's dispersion, laid the sheet on the film and set the stack's height. Then r²SCAN+rVV10 relaxed its atoms for up to about eight steps at Γ, and r²SCAN at one other k-point lined up the sheet and the film's middle by the potentials at their atoms. The insulator's edges are medians over 6 cells of the glass alone, which PET-MAD quenched and r²SCAN relaxed. They are from PBE0 with 1/ε∞ of exact exchange, in one snapshot of PET-MAD's zero-point and 300 K vibrations. The sheet is cut from the 2H crystal, as r²SCAN+rVV10 relaxes that. Its edges are the free sheet's in HSE06, each moved as spin–orbit coupling moves r²SCAN's. The code is our DFT code, but for the crystal, the spin–orbit shifts and the glass's ε∞, which are VASP's. The optical permittivity is from r²SCAN in VASP.", "check_against_measurements": {"summary": "This method failed its check, against 20 barriers for holes by photoemission on MoS₂ and WS₂ of one or more layers. A change of insulator was 1.31 eV off (root mean square), where 0.5 was allowed and predicting no change gives 1.28. The values were 1.0 eV off, and the worst, one each of TiO₂ and ZnO, 2.5 eV. Three changes of channel on silica were 0.95 eV off, against 0.57. Six conduction edges by internal photoemission were from 0.4 eV too low to 1.4 eV too high. These figures are from before hydrogen was tethered to the anions in the melt. The channel's gap, which the barrier for electrons subtracts, is unchecked, as are the density, the permittivity and the bonds.", "properties": {}}, "caveats": ["The barriers rest on the dipoles of the film's faces, which the potential and the assumed amount of hydrogen set, and the standard errors leave that out. The potential feels no long-range field, and nothing keeps a film unpolarised. So a stack's barriers are for the film's middle, between faces whose own can differ by 2 eV. An insulator that is grown on a sheet may meet it quite differently, and its screening of the sheet's gap isn't included.", "A stack has a gap if r²SCAN gives it over 0.3 eV at its one k-point. The others are averaged in, and the mean is unsound if they are the majority.", "By our own rule, a cell is partly crystallised if its cations' strongest Bragg peak is over half a perfect crystal's. Glassy ones have 0.15 to 0.4 of it, and some lie between.", "The hybrid's gaps of these glasses can miss those of real films by about 2 eV either way. Silica's is 9.9 eV against a measured 8.9 (Afanas'ev and Stesmans, 2000).", "The quick quench leaves defects in some films, such as molecules of water, or silicon with under four anions."], "against_photoemission": "This very pair wasn't compared. In the check's Al₂O₃ on monolayer MoS₂, the insulator's conduction edge over the channel's valence edge is 0.31 eV above one group's measured value, and the barrier for holes is 0.61 eV below one group's measured value. In the check's Al₂O₃ on multilayer MoS₂, the barrier for holes is within 0.1 eV of the median of 2 series of measurements (whose values span 0.0 eV). In the check's Al₀.₇₁Hf₀.₂₉O₁.₆₅ on multilayer MoS₂, the barrier for holes is 0.25 eV below one group's measured value. This design may miss by another amount.", "percent_of_stacks_with_a_gap": 100.0, "channel_gap_ev": 2.088, "values": {"electron_barrier_ev": 1.275, "hole_barrier_ev": 2.723, "insulator_gap_ev": 6.086, "density_g_cm3": 3.702, "optical_permittivity": 2.876}, "standard_errors_of_sampling": {"electron_barrier_ev": 0.124, "hole_barrier_ev": 0.128, "insulator_gap_ev": 0.097, "density_g_cm3": 0.055, "optical_permittivity": 0.036}, "standard_deviation_between_stacks_ev": 0.441, "with_the_glass_edges_from": {"r2scan": {"electron_barrier_ev": 0.38, "hole_barrier_ev": 0.883}, "hse06": {"electron_barrier_ev": 0.688, "hole_barrier_ev": 1.723}, "dielectric_dependent_pbe0_at_rest": {"electron_barrier_ev": 1.379, "hole_barrier_ev": 2.783}}, "partly_crystallised_but_counted_with_the_rest": {"stacks": "0 of 16", "cells_of_the_glass": "0 of 6"}, "estimate_for_four_sheets": {"how": "No such stack was calculated. Four free sheets' edges are placed by the potentials at their outermost sheet's atoms, in the monolayer's line-up. They are from a 6×6 k-mesh, which can widen the gap by about 0.1 eV.", "electron_barrier_ev": 1.283, "hole_barrier_ev": 3.263, "channel_gap_ev": 1.541}, "definitions": "The barrier for holes is the channel's valence edge less the insulator's, and that for electrons is the insulator's conduction edge less the channel's. By our own rule, the glass's valence edge passes over one filled level for every 20 anions, which in oxides usually puts it 0.2 to 0.7 eV under the highest, and with nitrogen can put it further. Its conduction edge passes over up to as many empty levels that are spread over fewer than ten atoms.", "run_times": ["r²SCAN and HSE06 on the channel in our DFT code, 2 runs (3 to 12 atoms): 8 to 30 s each on 16 vCPUs (AMD EPYC, Intel Xeon).", "melt, quench and vibrations of the glass with PET-MAD, 6 runs (125 atoms): 2,132 to 4,314 s each on 4 vCPUs (AMD EPYC).", "r²SCAN relaxation of the glass in our DFT code, 6 runs (125 atoms): 94 to 353 s each on 16 vCPUs (AMD EPYC, Intel Xeon).", "levels of the glass in our DFT code, once with HSE06 and twice with dielectric-dependent PBE0, 6 runs (125 atoms): 272 to 484 s each on 16 vCPUs (AMD EPYC, Intel Xeon).", "melt and quench of the film with PET-MAD, 16 runs (147 atoms): 997 to 3,388 s each on 4 vCPUs (AMD EPYC, Intel Xeon).", "relaxation of the sheet on the film with PET-MAD and D3, 16 runs (183 atoms): 475 to 765 s each on 4 vCPUs (AMD EPYC).", "r²SCAN+rVV10 relaxation of the stack in our DFT code, 16 runs (183 atoms): 52 to 253 s each on 16 vCPUs (AMD EPYC, Intel Xeon)."]}